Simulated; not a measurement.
{"formula": "NpH2", "space_group": "Fm-3m", "property": "optical response and colour of a metal", "method": {"name": "r²SCAN", "program": "dft", "known_error": "In our tests on 21 metals, its reflectance near 633 nm missed the measured one by 4 percentage points in the median, but by 19 to 28 in copper, TiN and AuAl₂, and in an earlier test by 38 in VN."}, "notes": ["The spectrum is that of independent particles, without local fields or spin–orbit coupling. The free electrons' damping isn't calculated, but taken as 0.1 eV. The transitions between bands are smeared by 0.1 eV, and their lifetimes, which would smooth peaks and dips, are left out.", "A reflectance is a flat surface's at normal incidence, and the colour is that of its mirror reflection in daylight. They and ε are means over polarisations. The film is free-standing and has that mean ε, and the sunlight is AM1.5G. The sphere is far smaller than the wavelength, and a value for a range is a mean over photon energy. The dip is the lowest clear local minimum from 390 to 750 nm, and its place is only rough.", "The lowest plasmon is taken as the first energy at which ε₁ rises through zero with an ε₂ under 2, or under 5 if that zero is sharp. The strongest peak of energy loss can lie far higher. Over 8 eV ε₁ often grazes zero, so the plasmon can be many eV wide, and another zero could have counted. Its energy hasn't been tested against measurement.", "The remaining notes are on the crystal's structure and ground state.", "A real form can lie above another if it is made at high pressure or temperature. DFT can also misrank two forms, as r²SCAN puts rutile above anatase, and hcp Co above bcc.", "A partly filled 5f shell has several states in r²SCAN, and a calculation can end in one that is up to 0.1 eV per atom above the lowest, with another gap and another ranking of the magnetic orders. In our tests, r²SCAN's volumes for metals with moments on uranium, plutonium or americium ran from 6% too small to 15% too large.", "The ground state's moments on neptunium are the spins alone, without the orbital moments that spin–orbit coupling brings. The real moments on neptunium, and their order, may be quite different, and in many such metals they vanish.", "DFT can miss strong correlation in the 5f bands of neptunium, so the real states at the Fermi level may be quite different.", "r²SCAN can give a metal moments that are too large, or that the real one lacks, and can choose the wrong order."], "caution": "Some of these results are doubtful; see the notes after them.", "structure": {"cell": {"a": 5.34}, "sites": [["Np", "4a", 0, 0, 0], ["H", "8c", 0.25, 0.25, 0.25]], "relaxed_in": "r²SCAN", "starting_structure": "a calculated one from the Materials Project"}, "values": {"unscreened_plasma_energy_of_free_electrons_eV": 2.5, "polarisation_of_plasmon_and_onset": "in the direction in which the crystal conducts best", "lowest_plasmon_eV": 14.49, "interband_onset_eV": 0.42, "reflectance_percent": {"450 nm": 35, "550 nm": 38, "633 nm": 38, "650 nm": 36}, "permittivity_at_633_nm": {"ε1": 5.7, "ε2": 11}, "dip_in_reflectance": {"wavelength_nm": 720, "reflectance_percent": 32}, "interband_ε2": {"0.5 eV": 6.0, "0.75 eV": 21, "1 eV": 16, "1.25 eV": 12, "1.5 eV": 9.0, "2 eV": 12, "3 eV": 6.0, "5 eV": 3.7}, "colour_CIELAB": {"L*": 68, "a*": 2, "b*": 4, "C*": 5}, "sunlight_absorbed_by_an_opaque_piece_percent": 61, "daylight_through_a_10_nm_film_percent": 43, "width_of_hyperbolic_range_eV": null, "absorption_of_a_small_sphere_in_water_um2_per_um3": {"400 to 700 nm": 22, "700 to 1350 nm": 9.1}, "mean_interband_ε2_from_800_to_2500_nm": 14}, "ground_state": {"method": "r²SCAN", "program": "dft", "energy_above_hull_meV_per_atom": 20, "magnetic_order": "antiferromagnetic"}, "notes_on_the_results": {"notes": ["The free electrons' plasma energy is 2.50 eV (2.9 along a, 2.9 along b and 1.3 along c). The plasmon is given for light polarised in the direction in which the crystal conducts best. That polarisation's ε₁ first rises through zero at 0.62 eV, but with an ε₂ of 12 that is too damped to count as a plasmon. The lowest zero that is sharp, or has little loss, is the plasmon at 14.49 eV.", "Up to 8 eV, the mean ε₂ of the transitions between bands has local peaks of 21 at 0.8 eV, 12 at 2.0 eV and 6.7 at 6.4 eV. For light polarised in the direction in which the crystal conducts best, the ε₂ of the transitions between bands first reaches 1 at 0.42 eV. A clear window, in which it stays under 1 just above the plasmon, is looked for only where the plasmon lies under 5 eV.", "At 633 nm, by axis, ε is 4.1 + 16i along c, 6.5 + 9.1i along b and 6.5 + 9.1i along a. Depending on the polarisation, the reflectance runs from 34 to 46%, a contrast of 11 points by the unrounded values.", "Between 0.5 and 5 eV, a small sphere of it in water absorbs with its most prominent peak at 3.32 eV, where its cross-section for each volume is 38 μm² per μm³ and ε is 0.73 + 5.6i for the polarisation that absorbs most. The sphere's plasmon needs ε₁ near −3.5 and a small ε₂.", "From 0.3 eV, the lowest energy that is looked at, to 0.51 eV the crystal is hyperbolic: ε₁ is negative for one polarisation and positive for another, and in both larger in size than ε₂. The loss matters least at 0.35 eV, where ε is −47 + 19i along a and 24 + 4.6i along c. Its upper end is set by the negative ε₁, and just beyond it ε is −8.7 + 9.4i along a.", "These are the figures of the magnetic order that is given, and can change much with that order. The plasma energy and colour can be far off if the moments are false. Correlation, which makes the electrons of a narrow f band heavier, is left out, so the real plasma energies are probably lower. Its magnetic order, with its orbitals, has less symmetry than the structure, and so adds to any difference between polarisations. Domains, or warmth, would average that part out. r²SCAN misplaces the f levels of Np, so the transitions from or to them are unreliable.", "The order of its spins splits polarisations that the structure makes alike, so its contrast between polarisations and any hyperbolic range may owe something to that order, and aren't given as values.", "The remaining notes are on the crystal's structure and ground state.", "The crystal lies 20 meV per atom above another structure of this formula, one built by analogy with a form of ThH₂, in space group Fm-3m too but with its atoms arranged differently.", "In its magnetic order, a distortion strains the crystal by up to 1.5%, which is averaged out in the structure that is given.", "Spin–orbit coupling takes the ground state's density of states at the Fermi level from 0.28 to 0.35 per eV per atom."]}, "run_times": {"this_property": ["r²SCAN single point with independent-particle optics (12 atoms, 2,048 k-points, 97 empty bands, spin-polarised): 16 min on 16 vCPUs (AMD EPYC)."]}}